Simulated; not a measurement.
{"material": "amorphous SiO₂/largely crystalline HfO₂ with an oxide layer of 50% Al and 50% Be, at 3.6×10¹⁴ cations/cm²", "family": "thinner and thicker dipole layers between amorphous silica and largely crystalline hafnia", "design": {"dopant": "Be", "codopant": "Al", "share": 50, "cations": 4}, "added_cations_1e14_per_cm2": {"Al": 1.81, "Be": 1.81}, "method": "Learned potentials made this structure. NEP89 quenched the two films, and PET-MAD relaxed them, and then, with every mass set to 25 u, melted the middle of the stack at 5000 K, held it at 3200 K for 4.5 ps, cooled it to 1400 K in 9 ps and then to 100 K, and relaxed it. r²SCAN at 500 eV (PAW, Γ point, dipole correction) then relaxed it for up to 12 steps, towards 0.12 eV/Å. Atoms tagged 0 stayed where the potentials put them, and those tagged 2 moved as one body. The undoped stacks' and crystalline oxides' values were calculated beforehand in the DFT code, with the same PAW files. A threshold shift is the vacuum step of a blank, which is the same stack with a layer of HfO₂, less this stack's. The blank's layer has as many cations as this one. What HSE06 adds to the blank is taken from a blank with eight. No cell was tested for whether bonds still join the silica to the hafnia.", "check_against_measurements": "At this dose the method failed its check. With La, Al and Y, mean shifts from the blank were 0.165 V off, where predicting no shift gives 0.166, though the three came out in the measured order. From the stack with no layer, which wasn't the check's zero, they were 0.05 V off. The measured values were interpolated or scaled from other doses, and the other elements and quantities are unchecked at this one. Measured with Al alone, in other stacks: +40 mV for each 10¹⁴/cm² (Suarez-Segovia et al., IEEE Electron Device Letters), and +0.12 V for 0.56 nm of its oxide (Zheng et al., IEEE Transactions on Electron Devices, 2022). No measured shift was compared for Be.", "limits": "There is no silicon channel, gate metal or fixed charge, and the layer was put at the interface by hand. The potentials have no explicit long-range electrostatics. PET-MAD's energies favour large dipoles more than r²SCAN's do, so it probably exaggerates differences between layers. The slab's free faces can set its gap. The melt's height is fixed by an assumed volume for each oxide, which the added thickness mostly repeats.", "note": "This is one small glass. Its step scatters from glass to glass by 0.6 to 1.2 V, depending on the layer, so only the mean of many is a prediction. A state's shares are as the DFT code divides it among the atoms, and another division would give other shares.", "zero_of_the_shifts": "The blank only adds HfO₂ to HfO₂, which should shift nothing, yet its vacuum step lies 0.21 ± 0.05 V from that of the stack with no layer, for an unknown cause. So the zero of these shifts is unsure by about that much, and those from the blank were mostly more negative than the measured ones.", "threshold_shift_of_all_cells_V": {"mean": 0.135, "standard_error": 0.071, "cells": 126, "mean_from_the_stack_with_no_layer": 0.341}, "r2SCAN": {"vacuum_step_hafnia_less_silica_eV": -1.514, "slab_gap_eV": 4.194, "highest_filled_state_shares": {"O": 0.95, "Si": 0.0, "Hf": 0.05, "Al": 0.0, "Be": 0.0}, "lowest_empty_state_shares": {"O": 0.43, "Si": 0.0, "Hf": 0.56, "Al": 0.0, "Be": 0.0}, "threshold_shift_V": -0.857, "largest_force_left_eV_per_angstrom": 0.115, "dopants": {"Al": {"effective_coordination_number": 4.01, "oxygen_bond_angstrom": 1.808, "share_of_its_oxygens_on_Si": 0.56, "share_of_its_oxygens_on_Hf": 0.56}, "Be": {"effective_coordination_number": 3.19, "oxygen_bond_angstrom": 1.595, "share_of_its_oxygens_on_Si": 0.71, "share_of_its_oxygens_on_Hf": 0.43}}, "Si_O_Si_bridges": 39, "oxygens_on_one_Si": 18, "O_O_bonds": 0}, "structure_from_the_learned_potentials": {"cell_angstrom": [10.5, 10.5, 28.0], "elements": "O O Si O Si Si Si O O O O Si O O O O O O O Si O Si O Si O Si Si O O Si O Si O O O O O Si O O Si O Si Si O O Si O O O O Si Si O O O Si O Si O O O O O O O O Si O Si Si O O O O O Hf O O Hf Hf Hf O O Hf O O O O O Hf O O Hf Hf Hf Hf O O O O O Hf O Hf O O O Hf O O O O O O O Hf Hf Hf Hf Hf O Hf Hf O O O O O O Hf O O Hf O O O Hf O O Hf O O O Al Be O O O O O Al Be", "tags": "101011100100100101101010100100100100001110111010000001001110011101100010112121111111211222211212121111211221211222221111112121111111211112211111111111111", "positions_angstrom": [[3.619, 1.074, 10.044], [4.858, 1.587, 7.806], [4.981, 6.852, 9.671], [4.294, 5.002, 6.884], [9.13, 4.565, 11.856], [1.301, 3.661, 12.143], [1.531, 9.104, 12.562], [9.667, 4.363, 6.288], [8.791, 8.791, 8.432], [10.449, 3.89, 11.246], [9.619, 6.216, 7.952], [8.195, 3.984, 6.909], [4.499, 3.697, 12.207], [8.882, 0.385, 5.337], [7.023, 5.058, 6.553], [9.574, 6.067, 12.446], [2.601, 3.229, 6.072], [2.061, 5.084, 12.3], [6.741, 10.307, 11.178], [2.325, 1.642, 6.173], [9.828, 1.075, 15.255], [7.65, 1.052, 6.183], [1.696, 10.276, 11.45], [9.894, 7.629, 8.688], [3.547, 4.325, 14.819], [5.708, 5.776, 7.141], [1.197, 8.036, 6.412], [2.751, 8.0, 12.412], [0.794, 8.129, 8.01], [0.125, 5.529, 6.858], [5.721, 7.966, 10.563], [8.999, 10.402, 8.438], [2.305, 1.253, 7.776], [4.281, 8.343, 17.62], [0.942, 1.291, 5.431], [7.701, 0.554, 7.735], [5.988, 5.991, 8.728], [3.509, 1.893, 8.683], [8.42, 1.008, 12.744], [0.053, 8.472, 12.6], [4.767, 4.325, 13.639], [0.524, 9.231, 5.56], [6.558, 8.785, 11.68], [2.797, 1.01, 11.429], [7.958, 4.821, 10.807], [8.339, 3.732, 8.506], [3.152, 7.823, 16.546], [3.242, 3.494, 8.693], [4.696, 9.592, 7.249], [5.389, 7.23, 6.479], [7.774, 2.646, 6.13], [4.857, 0.524, 6.548], [4.173, 8.086, 7.157], [5.771, 3.718, 9.794], [3.883, 7.493, 8.65], [3.593, 0.827, 5.564], [7.352, 3.629, 9.834], [7.246, 9.829, 18.17], [9.521, 7.56, 11.754], [1.544, 5.079, 7.518], [6.196, 0.616, 5.65], [7.704, 2.279, 10.627], [2.886, 6.213, 16.845], [10.087, 7.386, 10.265], [0.556, 6.672, 5.792], [9.099, 0.264, 10.038], [4.209, 5.837, 10.698], [10.387, 0.167, 5.917], [2.803, 8.039, 6.296], [2.924, 4.26, 7.288], [8.029, 0.821, 11.174], [10.269, 0.291, 7.528], [5.175, 2.708, 19.576], [8.556, 1.014, 19.927], [6.233, 4.479, 20.839], [4.692, 5.987, 13.364], [1.958, 6.225, 21.816], [4.982, 6.232, 19.477], [3.837, 0.66, 12.606], [2.654, 2.318, 17.713], [9.02, 5.545, 14.608], [5.462, 9.969, 17.186], [6.937, 1.67, 15.762], [8.702, 8.133, 19.736], [9.643, 0.976, 21.594], [7.268, 3.414, 18.149], [1.935, 8.907, 16.626], [6.231, 0.978, 20.846], [8.429, 2.726, 21.94], [3.288, 7.977, 21.777], [7.121, 6.231, 20.221], [2.072, 2.443, 11.438], [3.876, 7.91, 15.09], [1.958, 9.722, 21.82], [4.092, 7.998, 19.818], [7.122, 2.727, 20.221], [1.628, 3.991, 15.204], [8.427, 6.22, 21.936], [7.445, 6.392, 18.284], [6.662, 8.48, 16.146], [8.764, 6.606, 16.267], [7.468, 6.544, 13.899], [9.645, 4.477, 21.581], [1.304, 0.673, 17.822], [4.063, 9.674, 13.862], [3.284, 0.974, 21.767], [0.207, 2.718, 20.878], [1.608, 4.022, 17.312], [7.122, 9.728, 20.224], [8.664, 4.56, 19.836], [2.457, 5.448, 19.789], [8.427, 9.722, 21.947], [0.206, 6.224, 20.88], [0.205, 9.722, 20.889], [6.231, 7.978, 20.848], [0.918, 4.472, 22.654], [4.255, 4.426, 20.03], [4.306, 0.968, 20.052], [5.921, 7.076, 14.848], [8.777, 4.983, 17.761], [6.225, 3.419, 16.429], [8.708, 3.863, 13.267], [9.644, 7.977, 21.59], [8.362, 2.086, 14.43], [3.286, 4.478, 21.766], [2.04, 7.641, 18.909], [2.077, 1.903, 15.752], [2.648, 9.865, 19.933], [5.548, 5.567, 16.122], [0.474, 5.524, 14.958], [0.988, 0.235, 15.782], [5.142, 9.69, 19.466], [0.918, 0.977, 22.663], [1.012, 9.315, 18.593], [8.053, 8.174, 11.796], [5.73, 8.706, 13.113], [8.43, 3.991, 15.866], [1.957, 2.723, 21.814], [0.917, 7.971, 22.661], [9.986, 9.198, 17.316], [8.29, 8.171, 17.491], [4.279, 3.684, 17.25], [6.054, 3.687, 14.353], [2.731, 2.603, 19.809], [1.66, 5.808, 18.24], [4.806, 4.257, 10.826], [4.18, 0.948, 17.91], [1.854, 9.802, 14.041], [10.444, 5.862, 18.134], [0.885, 3.105, 13.609], [4.698, 0.01, 15.429], [3.306, 6.291, 12.221], [4.074, 5.062, 16.395]]}, "structure_after_r2SCAN": {"cell_angstrom": [10.5, 10.5, 28.0], "elements": "O O Si O Si Si Si O O O O Si O O O O O O O Si O Si O Si O Si Si O O Si O Si O O O O O Si O O Si O Si Si O O Si O O O O Si Si O O O Si O Si O O O O O O O O Si O Si Si O O O O O Hf O O Hf Hf Hf O O Hf O O O O O Hf O O Hf Hf Hf Hf O O O O O Hf O Hf O O O Hf O O O O O O O Hf Hf Hf Hf Hf O Hf Hf O O O O O O Hf O O Hf O O O Hf O O Hf O O O Al Be O O O O O Al Be", "tags": "101011100100100101101010100100100100001110111010000001001110011101100010112121111111211222211212121111211221211222221111112121111111211112211111111111111", "positions_angstrom": [[3.668, 1.005, 9.998], [4.858, 1.587, 7.806], [5.001, 6.868, 9.672], [4.294, 5.002, 6.884], [9.315, 4.561, 11.819], [1.494, 3.647, 12.161], [1.647, 9.107, 12.621], [9.667, 4.363, 6.288], [8.791, 8.791, 8.432], [10.669, 3.936, 11.238], [9.619, 6.216, 7.952], [8.195, 3.984, 6.909], [4.751, 3.713, 12.32], [8.882, 0.385, 5.337], [7.023, 5.058, 6.553], [9.746, 6.074, 12.409], [2.601, 3.229, 6.072], [2.285, 5.038, 12.466], [6.824, 10.319, 11.161], [2.325, 1.642, 6.173], [9.989, 1.201, 15.248], [7.65, 1.052, 6.183], [1.792, 10.279, 11.502], [9.894, 7.629, 8.688], [3.887, 4.332, 14.961], [5.708, 5.776, 7.141], [1.197, 8.036, 6.412], [2.868, 7.994, 12.475], [0.794, 8.129, 8.01], [0.125, 5.529, 6.858], [5.793, 7.988, 10.519], [8.999, 10.402, 8.438], [2.305, 1.253, 7.776], [4.782, 8.563, 17.529], [0.942, 1.291, 5.431], [7.701, 0.554, 7.735], [5.988, 5.991, 8.728], [3.509, 1.893, 8.683], [8.474, 1.022, 12.783], [0.16, 8.479, 12.612], [5.064, 4.35, 13.742], [0.524, 9.231, 5.56], [6.662, 8.787, 11.628], [2.904, 0.999, 11.411], [8.123, 4.828, 10.797], [8.339, 3.732, 8.506], [3.574, 8.012, 16.578], [3.242, 3.494, 8.693], [4.696, 9.592, 7.249], [5.389, 7.23, 6.479], [7.774, 2.646, 6.13], [4.857, 0.524, 6.548], [4.173, 8.086, 7.157], [5.852, 3.752, 9.86], [3.883, 7.493, 8.65], [3.593, 0.827, 5.564], [7.429, 3.646, 9.87], [7.754, 9.956, 18.071], [9.633, 7.578, 11.744], [1.544, 5.079, 7.518], [6.196, 0.616, 5.65], [7.796, 2.308, 10.671], [3.286, 6.401, 16.872], [10.17, 7.403, 10.251], [0.556, 6.672, 5.792], [9.146, 0.282, 10.033], [4.303, 5.858, 10.763], [10.387, 0.167, 5.917], [2.803, 8.039, 6.296], [2.924, 4.26, 7.288], [8.102, 0.839, 11.197], [10.269, 0.291, 7.528], [5.703, 2.86, 19.5], [9.095, 1.179, 19.824], [6.759, 4.647, 20.745], [4.93, 6.002, 13.43], [2.484, 6.393, 21.722], [5.472, 6.417, 19.403], [3.957, 0.685, 12.575], [2.942, 2.401, 17.703], [9.241, 5.558, 14.527], [5.998, 10.308, 17.008], [7.107, 1.66, 16.001], [9.316, 8.351, 19.604], [10.17, 1.144, 21.5], [7.734, 3.619, 18.111], [2.372, 9.094, 16.688], [6.758, 1.146, 20.752], [8.956, 2.894, 21.846], [3.814, 8.145, 21.683], [7.647, 6.399, 20.127], [2.262, 2.476, 11.377], [4.164, 7.988, 15.064], [2.485, 9.89, 21.725], [4.616, 8.208, 19.708], [7.648, 2.896, 20.127], [1.916, 3.97, 15.139], [8.954, 6.389, 21.842], [7.957, 6.577, 18.195], [7.117, 8.662, 16.015], [9.13, 6.732, 16.116], [7.65, 6.526, 13.845], [10.171, 4.645, 21.487], [1.608, 0.812, 17.9], [4.227, 9.712, 13.829], [3.81, 1.142, 21.673], [0.733, 2.887, 20.784], [1.936, 4.127, 17.258], [7.648, 9.896, 20.13], [9.212, 4.744, 19.716], [2.896, 5.525, 19.695], [8.953, 9.89, 21.853], [0.732, 6.392, 20.786], [0.732, 9.89, 20.795], [6.757, 8.146, 20.754], [1.445, 4.64, 22.56], [4.745, 4.59, 19.858], [4.812, 1.14, 19.957], [6.215, 7.221, 14.847], [9.271, 5.152, 17.644], [6.494, 3.558, 16.559], [8.914, 3.837, 13.222], [10.17, 8.145, 21.496], [8.454, 2.132, 14.46], [3.812, 4.646, 21.672], [2.527, 7.799, 18.944], [2.306, 1.943, 15.769], [3.145, 10.037, 19.827], [5.885, 5.668, 16.105], [0.678, 5.434, 14.944], [1.126, 0.288, 15.838], [5.668, 9.898, 19.358], [1.444, 1.145, 22.569], [1.409, 9.419, 18.604], [8.156, 8.176, 11.756], [5.876, 8.706, 13.073], [8.658, 4.061, 15.822], [2.483, 2.892, 21.72], [1.443, 8.139, 22.567], [10.443, 9.412, 17.103], [8.755, 8.333, 17.328], [4.616, 3.991, 17.485], [6.349, 3.632, 14.437], [3.212, 2.72, 19.745], [2.076, 5.961, 18.202], [4.941, 4.288, 10.928], [4.619, 1.186, 17.781], [1.975, 9.812, 14.09], [10.88, 6.172, 18.004], [1.111, 3.016, 13.595], [5.022, 0.055, 15.297], [3.495, 6.297, 12.34], [4.388, 5.23, 16.461]]}, "run_times": ["melt and quench of 2 cells with the learned potential PET-MAD, 64 runs (153 atoms): 2,022 to 5,559 s each on 4 vCPUs (AMD EPYC, Intel Xeon).", "r²SCAN relaxation, 128 runs (153 atoms): 87 to 717 s each on 16 vCPUs (AMD EPYC, Intel Xeon).", "HSE06 single point, 4 runs (153 atoms): 352 to 826 s each on 16 vCPUs (AMD EPYC, Intel Xeon)."]}